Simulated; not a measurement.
{"formula": "Li3Sr2MoO6", "space_group": "C2/m", "property": "a calculation that gave no result", "of": {"calculation": "magnetocrystalline anisotropy", "settings": {"functional": "r2SCAN", "self-consistent": false}}, "method": {"name": "magnetocrystalline anisotropy, for the crystal as relaxed in r²SCAN+U (U = 2.7 eV on Mo)", "program": "dft"}, "notes": ["The remaining notes are on the crystal's structure and ground state.", "The gap in r²SCAN+U may be too narrow, but a U on Mo or W can also open a gap in a crystal that is really a metal.", "r²SCAN+U can choose the wrong magnetic order, or give one to a crystal that really has none.", "A U can give moments to a compound with one d electron that really has none, as it does the metal SrVO₃, and VO₂, whose ions really pair."], "caution": "The crystal's structure or ground state is in some doubt; see the notes after the results.", "structure": {"cell": {"a": 5.714, "b": 10.746, "c": 5.203, "beta": 109.07}, "sites": [["Li", "2a", 0, 0, 0], ["Li", "4g", 0, 0.3916, 0], ["Sr", "4h", 0, 0.1718, 0.5], ["Mo", "2d", 0, 0.5, 0.5], ["O", "4i", 0.2732, 0, 0.7302], ["O", "8j", 0.2029, 0.3706, 0.7436]], "relaxed_in": "r²SCAN+U (U = 2.7 eV on Mo)", "starting_structure": "a guess, made by putting other elements into a known structure and scaling its cell"}, "ground_state": {"method": "r²SCAN+U", "program": "dft", "energy_above_hull_meV_per_atom": 95, "magnetic_order": "antiferromagnetic"}, "notes_on_the_results": {"notes": ["The anisotropy is not settled, since second variation couldn't be solved, and self-consistent runs alone aren't made for an order of so low a symmetry. The finest k-mesh has 60 points, with a smearing of 0.05 eV.", "The remaining notes are on the crystal's structure and ground state.", "The crystal's relaxation moved far from the starting structure."]}, "run_times": {"this_calculation": ["r²SCAN single point with force-theorem magnetic anisotropy, stopped by an error (24 atoms, 40 k-points, spin-polarised): 75 s on 16 vCPUs (Intel Xeon).", "r²SCAN single point, 2 runs (24 atoms, spin-polarised): 55 s (60 k-points) and 62 s (40 k-points) on 16 vCPUs (Intel Xeon).", "pymatgen, Ewald sums of magnetic dipoles: 1 s on 4 vCPUs (Intel Xeon).", "Together these used 51 vCPU-minutes."]}}